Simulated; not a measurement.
{"film": "amorphous In–Zn oxide (In:Zn = 1:3)", "defect": "an oxygen vacancy", "method": "Plane-wave PAW DFT in VASP 6.6.1, with the potentials In_d, Ga_d_GW, Zn, O and H, at 450 eV, in a periodic amorphous cell of about 72 metal atoms, made self-consistent at the one k-point (¼, ¼, ¼). Each run begins with a rough one in PBEsol, which in a charged cell gives a BRMIX warning, as it starts from neutral atoms. Every run is a single point at a structure that r²SCAN relaxed in our DFT code, in a cell that a learned potential had quenched. A defect's structure is a minimum from a search about one site. It needn't be the lowest there, nor its charge the stable one. The cell has one defect for about 100 O, and a uniform background cancels any charge. Its O are matched to the perfect film's by the least movement, which also names any vacant site, and a distance from the defect is from the nearest of that site and its H. r²SCAN and LAK are meta-GGAs, and HSE06 is a screened hybrid. A hyperfine coupling, as ESR or ENDOR sees it, is between the cell's one unpaired electron and a nucleus, with the atoms at rest, scalar relativity and no spin–orbit coupling. It has an isotropic (Fermi contact) part and a dipolar one, and its principal values include both. The core's polarisation is included for O, and left out for the metals. The nuclear g-factors are 5.586 for ¹H, −0.758 for ¹⁷O, 1.231 for ¹¹⁵In, 1.344 for ⁶⁹Ga and 0.350 for ⁶⁷Zn, from PySCF's table. An atom's spin is that within its own sphere, so the atoms' spins add up to less than one, and H's small sphere holds only about 37% of a neutral H atom's. The spread is the share of the atoms over which the spin lies, by the participation ratio of their spins' sizes. The pattern's standard deviation is that in field of all the ESR lines together, resolved splittings included, from the couplings of all the cell's In, Ga and H, taken as those isotopes, over all directions, at a g of 2 and in a much greater field. It isn't one line's width, and where one nucleus gives most of it, ESR may see separate lines. In, Ga and Zn count as bonded to O within 2.65, 2.35 and 2.5 Å, and to H within 2.45, 2.2 and 2.25, and H to O within 1.3.", "film's_making": "The film is modelled by 7 cubic, periodic and stoichiometric cells of 153 atoms, with no surface and no hydrogen of their own. A learned potential cooled each from a melt, at 30 K/ps from 1,900 to 700 K, at no pressure. Most compositions were cooled more slowly, but those like this one then tend to crystallise. 3 more of this film's cells were dropped for beginning to crystallise. r²SCAN relaxed the cells to zero pressure, though a cube keeps a shear stress of about 1 GPa, and aged them: it put a vacancy (neutral, and +2) or a proton at each O, or a hydride beside each metal atom, relaxed, undid that and relaxed again, and kept any form that was over 0.04 eV lower with no O–O or metal–metal bond. A wider search can still find lower ones. A sputtered or ALD film isn't made so, and its structure may differ.", "known_errors": "Such a form is almost never the stable one, and many sites have none. Of about 2,100, 99% lay over the mean of the two neighbouring charges in HSE06, and a neutral H atom by 1.7 to 3.2 eV. In eight small radicals in r²SCAN, each element's largest principal values were on average within 3% of those of PySCF with all electrons. In another, whose spin lies in a p orbital of O, r²SCAN's isotropic part there was 50% too large, and HSE06's 4%. At a Zn with spin in its d shell, the core's term that is left out can exceed the isotropic coupling. In six defects' cells in r²SCAN, four k-points moved the largest isotropic coupling by at most 3%, though in three the gap closed, so a larger cell, which wasn't tried, might not hold the electron so. LAK's and HSE06's values are at r²SCAN's structure, and would differ at their own. No second code has repeated a film.", "lab_check": "Against the largest principal values at ten nuclei, of interstitial Zn in ZnSe, H in CaF₂, muonium in MgO and the radicals ZnH, GaO and InO, HSE06's median miss was 5%, with eight within 30%, which passes our bars of 15% and three quarters. r²SCAN's was 5%, and LAK's 6%. But the only Ga and In among them, in GaO and InO, were 46 and 68% too small in HSE06, 30 and 44% in r²SCAN, and 10 and 12% in LAK. We found no measured coupling of a vacancy, or in a film.", "series": "Hyperfine couplings: oxygen vacancies in amorphous In–Zn oxide (In:Zn = 1:3)", "cell": {"name": "cell 2, site 141", "atoms_with_no_defect": "In18 Zn54 O81", "side_Å": 12.27, "film's_density_g/cm³": 6.03}, "charge": "+1", "metals_about_the_vacant_site_in_the_perfect_film": "InZn3", "atoms_within_4_Å_of_the_defect_or_described_below,_by_their_numbers_in_this_cell,_xyz_in_Å": "the vacant site: 0.00 0.00 0.00; Zn 56: 0.05 1.84 0.62; Zn 32: -2.03 0.05 -0.15; Zn 18: 0.48 -1.57 1.34; O 86: 1.30 -1.71 -0.37; In 6: 1.43 0.08 -1.70; O 143: -2.15 -0.10 1.80; O 128: 1.90 2.11 1.32; Zn 61: 2.75 0.36 1.45; O 90: 0.13 -1.60 -2.85; O 120: 0.23 1.42 -2.96; O 91: -2.69 1.52 -1.17; O 142: 1.87 -0.99 2.54; O 136: 3.35 -0.03 -0.40; O 137: -0.13 3.37 -0.54; Zn 34: 0.45 -3.02 -1.55; O 150: -3.02 -1.36 -1.06; O 133: -0.80 2.87 2.11; O 77: 2.49 2.13 -1.62; O 76: -0.59 -2.87 2.22; Zn 30: -1.60 1.22 3.12; Zn 44: 3.35 -1.91 -0.52; O 121: -1.39 -3.53 -0.96; Zn 57: -1.73 1.64 -3.11; In 15: -2.04 -1.82 -2.86; Zn 31: -2.09 3.33 -0.73; Zn 23: -4.59 2.01 -0.99", "about_this_form": ["In r²SCAN this form's highest filled level lies over the conduction edge or within 0.6 eV of it, so in a larger cell the band may take its electrons."], "electrons": "one more than O²⁻, OH⁻, H⁻ and H₂ need", "spin's_spread": {"r²SCAN": 0.091, "LAK": 0.084, "HSE06": 0.077}, "atom_with_the_most_spin_in_its_sphere": {"r²SCAN": "Zn 56", "LAK": "Zn 56", "HSE06": "Zn 56"}, "nuclei,_which_are_any_H_and_the_atoms_with_the_most_spin_or_contact_density": [{"nucleus": "⁶⁷Zn of atom 56", "neighbours": "O at 1.94, 2.00 and 2.00 Å; nearest metal Zn at 2.84 Å", "from_the_defect_Å": 1.94, "in_the_perfect_film": "O at 1.95, 1.95, 2.00 and 2.02 Å; nearest metal Zn at 2.90 Å", "moved_from_there_Å": 0.11, "spin_in_s,_p_and_d": {"r²SCAN": "0.059 0.054 -0.003", "LAK": "0.064 0.059 -0.006", "HSE06": "0.062 0.055 -0.002"}, "isotropic_coupling_MHz": {"r²SCAN": 266, "LAK": 276, "HSE06": 271}, "principal_values_MHz": {"r²SCAN": [257, 258, 284], "LAK": [266, 267, 296], "HSE06": [261, 262, 290]}}, {"nucleus": "¹⁷O of atom 143", "neighbours_(and_how_many_O_each_metal_has)": "Zn at 1.94 Å (4 O), Zn at 1.96 Å (3 O), In at 2.20 Å (5 O), Zn at 2.21 Å (5 O)", "from_the_defect_Å": 2.81, "in_the_perfect_film": "Zn at 1.92 Å (4 O), Zn at 2.02 Å (4 O), In at 2.13 Å (5 O), Zn at 2.14 Å (5 O)", "moved_from_there_Å": 0.18, "spin_in_s,_p_and_d": {"r²SCAN": "0.005 0.053 0.000", "LAK": "0.005 0.056 0.000", "HSE06": "0.006 0.050 0.000"}, "isotropic_coupling_MHz": {"r²SCAN": -45.9, "LAK": -48.5, "HSE06": -48.3}, "principal_values_MHz": {"r²SCAN": [-35.7, -35.9, -66.2], "LAK": [-38.4, -38.5, -68.5], "HSE06": [-38.1, -38.4, -68.2]}}, {"nucleus": "¹⁷O of atom 86", "neighbours_(and_how_many_O_each_metal_has)": "Zn at 1.90 Å (3 O), Zn at 1.96 Å (4 O), Zn at 2.07 Å (4 O), In at 2.23 Å (6 O)", "from_the_defect_Å": 2.18, "in_the_perfect_film": "Zn at 1.93 Å (4 O), Zn at 1.98 Å (4 O), Zn at 2.00 Å (5 O), Zn at 2.18 Å (5 O)", "moved_from_there_Å": 1.56, "spin_in_s,_p_and_d": {"r²SCAN": "0.004 0.050 0.000", "LAK": "0.005 0.053 0.000", "HSE06": "0.005 0.049 0.000"}, "isotropic_coupling_MHz": {"r²SCAN": -38.7, "LAK": -40.5, "HSE06": -43.8}, "principal_values_MHz": {"r²SCAN": [-28.7, -29.3, -58.1], "LAK": [-30.8, -31.0, -59.6], "HSE06": [-33.4, -34.1, -64.0]}}, {"nucleus": "⁶⁷Zn of atom 32", "neighbours": "O at 1.91, 1.95 and 1.96 Å; nearest metal Zn at 2.84 Å", "from_the_defect_Å": 2.03, "in_the_perfect_film": "O at 1.94, 1.96, 1.98 and 2.02 Å; nearest metal Zn at 2.92 Å", "moved_from_there_Å": 0.11, "spin_in_s,_p_and_d": {"r²SCAN": "0.014 0.024 0.013", "LAK": "0.012 0.024 0.013", "HSE06": "0.016 0.025 0.011"}, "isotropic_coupling_MHz": {"r²SCAN": 61.0, "LAK": 52.1, "HSE06": 68.1}, "principal_values_MHz": {"r²SCAN": [53.6, 57.6, 71.9], "LAK": [44.1, 48.0, 64.2], "HSE06": [60.8, 64.1, 79.3]}}, {"nucleus": "¹¹⁵In of atom 6", "neighbours": "O at 2.15, 2.20, 2.23, 2.31, 2.31 and 2.42 Å; nearest metal Zn at 2.99 Å", "from_the_defect_Å": 2.22, "in_the_perfect_film": "O at 2.10, 2.19, 2.20, 2.22, 2.23 and 2.31 Å; nearest metal Zn at 3.00 Å", "moved_from_there_Å": 0.07, "spin_in_s,_p_and_d": {"r²SCAN": "0.010 0.010 0.006", "LAK": "0.008 0.010 0.007", "HSE06": "0.013 0.012 0.006"}, "isotropic_coupling_MHz": {"r²SCAN": 300, "LAK": 211, "HSE06": 363}, "principal_values_MHz": {"r²SCAN": [283, 284, 332], "LAK": [194, 194, 245], "HSE06": [345, 345, 400]}}, {"nucleus": "⁶⁷Zn of atom 23", "neighbours": "O at 1.97, 2.02, 2.03 and 2.03 Å; nearest metal Zn at 2.69 Å", "from_the_defect_Å": 5.11, "in_the_perfect_film": "O at 1.96, 2.00, 2.04, 2.20 and 2.29 Å; nearest metal Zn at 2.76 Å", "moved_from_there_Å": 0.22, "spin_in_s,_p_and_d": {"r²SCAN": "0.002 0.002 0.001", "LAK": "0.002 0.002 0.001", "HSE06": "0.002 0.002 0.001"}, "isotropic_coupling_MHz": {"r²SCAN": 10.6, "LAK": 9.8, "HSE06": 9.7}, "principal_values_MHz": {"r²SCAN": [10.1, 10.3, 11.5], "LAK": [9.2, 9.4, 10.7], "HSE06": [9.3, 9.4, 10.5]}}], "ESR_pattern's_standard_deviation_mT": {"whole": {"r²SCAN": 31.1, "LAK": 22.0, "HSE06": 37.6}, "without_the_nucleus_that_adds_most": {"r²SCAN": 4.2, "LAK": 3.0, "HSE06": 3.8}}, "run_times": ["r²SCAN single point with spin, and hyperfine couplings, in VASP (152 atoms): 2,267 s on 16 vCPUs (AMD EPYC).", "LAK single point with spin, and hyperfine couplings, in VASP (152 atoms): 1,620 s on 16 vCPUs (AMD EPYC).", "HSE06 single point with spin, and hyperfine couplings, in VASP (152 atoms): 2,810 s on 32 vCPUs (Intel Xeon)."]}